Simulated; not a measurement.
{"formula": "C7H8N2S", "space_group": "P2_1/c", "property": "electric field gradients and quadrupole couplings", "method": {"name": "r²SCAN+rVV10", "program": "dft", "known_error": "In our tests on 74 crystals, 83 quadrupole couplings of various elements lay typically 10% from the measured ones, and within 25% four times in five, though small ones can be far off."}, "notes": ["The gradients are for atoms at rest. Vzz is the tensor's principal value of largest size. A coupling is the size of eQVzz/h, for the isotope's tabulated quadrupole moment Q (Stone, IAEA, INDC(NDS)-0833, 2021). A site's number counts its element's sites in the structure's order.", "Our tests had no ²H, and no ¹⁴N in a molecule. Where water or a CH₃, NH₃ or NH₄ group turns, a measured coupling is an average, and can be far smaller.", "The remaining notes are on the crystal's structure and ground state.", "In a crystal of molecules, the gap in r²SCAN+rVV10 was typically 35 to 45% narrower than by G₀W₀ in our tests."], "structure": {"cell": {"a": 6.02, "b": 11.398, "c": 9.87, "beta": 90.68}, "sites": [["C", "4e", 0.0963, 0.0531, 0.316], ["C", "4e", 0.0873, 0.6253, 0.1541], ["C", "4e", 0.151, 0.0566, 0.1815], ["C", "4e", 0.1714, 0.6819, 0.2667], ["C", "4e", 0.3404, 0.1352, 0.7942], ["C", "4e", 0.3575, 0.7378, 0.7762], ["C", "4e", 0.3869, 0.1157, 0.6423], ["H", "4e", 0.1592, 0.636, 0.0546], ["H", "4e", 0.1843, -0.0007, 0.3892], ["H", "4e", 0.1927, 0.1893, 0.8098], ["H", "4e", 0.2802, 0.0083, 0.1311], ["H", "4e", 0.2402, 0.1315, 0.579], ["H", "4e", 0.3196, 0.0528, 0.8494], ["H", "4e", 0.4417, 0.0255, 0.6228], ["H", "4e", 0.4438, 0.7371, 0.5696], ["N", "4e", 0.4341, 0.698, 0.8914], ["N", "4e", 0.4582, 0.6973, 0.6629], ["S", "4e", 0.0221, 0.6466, 0.409]], "relaxed_in": "r²SCAN+rVV10", "starting_structure": "a measured one from the Crystallography Open Database"}, "values": {"sites": {"C1": {"Vzz_1e21_V_per_m2": 2.08, "asymmetry": 0.13}, "C2": {"Vzz_1e21_V_per_m2": 2.46, "asymmetry": 0.22}, "C3": {"Vzz_1e21_V_per_m2": -2.43, "asymmetry": 0.08}, "C4": {"Vzz_1e21_V_per_m2": -1.83, "asymmetry": 0.68}, "C5": {"Vzz_1e21_V_per_m2": 2.8, "asymmetry": 0.25}, "C6": {"Vzz_1e21_V_per_m2": 2.64, "asymmetry": 0.72}, "C7": {"Vzz_1e21_V_per_m2": 2.1, "asymmetry": 0.39}, "H1": {"Vzz_1e21_V_per_m2": 2.75, "asymmetry": 0.06, "isotope": "2H", "quadrupole_coupling_size_MHz": 0.19, "highest_NQR_line_MHz": 0.146}, "H2": {"Vzz_1e21_V_per_m2": 2.93, "asymmetry": 0.06, "isotope": "2H", "quadrupole_coupling_size_MHz": 0.203, "highest_NQR_line_MHz": 0.155}, "H3": {"Vzz_1e21_V_per_m2": 2.65, "asymmetry": 0.04, "isotope": "2H", "quadrupole_coupling_size_MHz": 0.183, "highest_NQR_line_MHz": 0.139}, "H4": {"Vzz_1e21_V_per_m2": 2.94, "asymmetry": 0.08, "isotope": "2H", "quadrupole_coupling_size_MHz": 0.203, "highest_NQR_line_MHz": 0.157}, "H5": {"Vzz_1e21_V_per_m2": 2.75, "asymmetry": 0.03, "isotope": "2H", "quadrupole_coupling_size_MHz": 0.19, "highest_NQR_line_MHz": 0.144}, "H6": {"Vzz_1e21_V_per_m2": 2.72, "asymmetry": 0.04, "isotope": "2H", "quadrupole_coupling_size_MHz": 0.188, "highest_NQR_line_MHz": 0.143}, "H7": {"Vzz_1e21_V_per_m2": 2.65, "asymmetry": 0.04, "isotope": "2H", "quadrupole_coupling_size_MHz": 0.183, "highest_NQR_line_MHz": 0.139}, "H8": {"Vzz_1e21_V_per_m2": 2.74, "asymmetry": 0.21, "isotope": "2H", "quadrupole_coupling_size_MHz": 0.189, "highest_NQR_line_MHz": 0.152}, "N1": {"Vzz_1e21_V_per_m2": 5.54, "asymmetry": 0.79, "Vzz_axis": "at 43° to its shortest bond (to C)", "isotope": "14N", "quadrupole_coupling_size_MHz": 2.74, "highest_NQR_line_MHz": 2.59}, "N2": {"Vzz_1e21_V_per_m2": -8.61, "asymmetry": 0.38, "Vzz_axis": "at 80° to the line to its nearest atom, an H", "isotope": "14N", "quadrupole_coupling_size_MHz": 4.25, "highest_NQR_line_MHz": 3.59}, "S": {"Vzz_1e21_V_per_m2": 16.0, "asymmetry": 0.45, "isotope": "33S", "quadrupole_coupling_size_MHz": 26.8, "highest_NQR_line_MHz": 13.8}}}, "ground_state": {"method": "r²SCAN+rVV10", "program": "dft", "energy_above_hull_meV_per_atom": 216, "magnetic_order": "none"}, "notes_on_the_results": {"notes": ["By Löwdin's projections, N1's p orbital along the axis of Vzz holds 1.11 electrons, and the two across it 1.44 each on average; N2's p orbital along the axis of Vzz holds 1.65 electrons, and the two across it 1.22 each on average. These counts move charge from anions to cations, so they compare only between sites with like neighbours, and to about 0.03 electron. In our tests such counts followed large changes of a gradient, but not always those of about 10%."]}, "run_times": {"this_property": ["r²SCAN+rVV10 single point with electric field gradients (72 atoms, 60 k-points): 22 s on 16 vCPUs (AMD EPYC).", "r²SCAN+rVV10 single point (72 atoms, 60 k-points): 23 s on 16 vCPUs (AMD EPYC).", "Together these used 12 vCPU-minutes."]}}